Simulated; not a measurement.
{"formula": "Ca4PtO6", "space_group": "R-3c", "property": "lattice thermal conductivity", "of": {"temperature_K": 600}, "method": {"name": "the phonons' Boltzmann equation with three-phonon, four-phonon and isotope scattering, and wave-like tunnelling between branches, on forces from r²SCAN", "program": "The DFT code, phono3py 4.13 and FourPhonon 1.3, with our own scripts for the force constants", "known_error": "In our test of r²SCAN near 300 K on 7 crystals with such strongly damped phonons, it was typically a factor of 1.4 from the measured value, and mostly too low."}, "notes": ["The conductivity is a mean over directions, for the perfect lattice as it is at 0 K, whether or not that survives to this temperature.", "The force constants were fitted to the forces in 64 randomly displaced supercells, with Born charges found by perturbation theory with r²SCAN.", "The strongest bonds set the cubic forces' share, which says little of a loosely held atom.", "The carriers' medians are weighted by the heat that each mode carries, and that of the free path needn't be the product of the other two. These medians follow whichever modes still carry the heat, so more scattering can raise them.", "Branches are counted from the lowest at each wavevector.", "The phonons' mesh has 375 wavevectors, and a listed mode's share of the heat is that of all its equivalent wavevectors together. The modes nearest Γ also stand for the longer waves that the mesh misses, so their shares, and those of the lowest frequencies, depend on the mesh. The four-phonon rates are sampled at random, so the lifetime and share of a mode that is scattered mostly that way can be far off.", "Tunnelling between branches is in the conductivity, and is left out of the shares of the heat and of the medians.", "The grains' walls are taken to scatter every phonon. The values by axis within one grain have the bulk crystal's tunnelling.", "An element's sites are numbered in the order in which the structure lists them.", "Wavevectors q are in the reciprocal axes of the conventional cell.", "The values leave out spin–orbit coupling.", "The remaining notes are on the crystal's structure and ground state.", "In our tests on compounds of Rh, Ir, Pd, Pt or Au with oxygen or a halogen, the gap in r²SCAN was typically 30 to 50% narrower than HSE06's, which may itself be too wide."], "caution": "Some of these results are doubtful; see the notes after them.", "values": {"conductivity_W_per_m_K": 2.2, "conductivity_by_axis_W_per_m_K": {"a": 1.9, "b": 1.9, "c": 2.8}, "isotopically_pure_conductivity_W_per_m_K": 2.2, "conductivity_in_100_nm_grains_W_per_m_K": 2.0, "conductivity_by_axis_within_one_100_nm_grain_W_per_m_K": {"a": 1.7, "b": 1.7, "c": 2.5}, "frequency_below_which_heat_is_carried_in_100_nm_grains_cm-1": {"50%": 82, "90%": 308}, "percent_of_heat_by_the_lowest_three_branches_in_100_nm_grains": 62, "lattice_thermal_diffusivity_mm2_per_s": 0.71, "isochoric_heat_capacity_MJ_per_m3_K": 3.06, "heat_carriers": {"median_free_path_nm": 6.4, "median_speed_km_per_s": 3.1, "median_lifetime_ps": 1.7, "percent_of_heat_capacity_that_carries_half_the_heat": 1.0}, "frequency_below_which_heat_is_carried_cm-1": {"50%": 76, "90%": 288}, "percent_of_heat_by_frequency_cm-1": {"0 to 50": 30, "50 to 100": 36, "100 to 150": 15, "150 to 200": 3, "200 to 250": 3, "250 to 300": 4, "300 to 350": 2, "350 to 400": 1, "400 to 450": 1, "over 450": 5}, "percent_of_heat_by_branch": {"1": 20, "2": 23, "3": 23, "4": 6, "5": 4, "6": 2, "7 to 66": 22}, "modes_that_carry_the_most_heat": [{"branch": 3, "at": "q = (1/5, 0, 0)", "equivalent_wavevectors": 6, "frequency_cm-1": 46, "speed_km_per_s": 5.6, "lifetime_ps": 4.7, "percent_of_heat": 4.6}, {"branch": 3, "at": "q = (0, 0, 1/5)", "equivalent_wavevectors": 2, "frequency_cm-1": 41, "speed_km_per_s": 6.8, "lifetime_ps": 12, "percent_of_heat": 4.1}, {"branch": 1, "at": "q = (1/5, 0, 0)", "equivalent_wavevectors": 6, "frequency_cm-1": 23, "speed_km_per_s": 3.0, "lifetime_ps": 11, "percent_of_heat": 3.2}, {"branch": 2, "at": "q = (1/5, 0, 0)", "equivalent_wavevectors": 6, "frequency_cm-1": 29, "speed_km_per_s": 3.6, "lifetime_ps": 7.0, "percent_of_heat": 2.9}, {"branch": 3, "at": "q = (0, 1/5, 1/5)", "equivalent_wavevectors": 6, "frequency_cm-1": 60, "speed_km_per_s": 5.9, "lifetime_ps": 3.3, "percent_of_heat": 2.9}, {"branch": 2, "at": "q = (1/5, 0, 1/5)", "equivalent_wavevectors": 6, "frequency_cm-1": 34, "speed_km_per_s": 3.4, "lifetime_ps": 9.8, "percent_of_heat": 2.8}, {"branch": 1, "at": "q = (0, 1/5, 1/5)", "equivalent_wavevectors": 6, "frequency_cm-1": 35, "speed_km_per_s": 3.6, "lifetime_ps": 7.7, "percent_of_heat": 2.5}, {"branch": 3, "at": "q = (1/5, 0, 1/5)", "equivalent_wavevectors": 6, "frequency_cm-1": 64, "speed_km_per_s": 5.8, "lifetime_ps": 2.6, "percent_of_heat": 2.2}], "heat_capacity_weighted_anharmonic_linewidth_percent_of_frequency": 5.3, "cubic_forces_at_classical_thermal_displacements_percent_of_harmonic": 22, "four_phonon_percent_of_heat_carrying_phonons_scattering": 16, "tunnelling_percent_of_conductivity": 32}, "structure": {"cell": {"a": 9.317, "c": 11.209}, "sites": [["Ca", "6a", 0, 0, 0.25], ["Ca", "18e", 0.3635, 0, 0.25], ["Pt", "6b", 0, 0, 0], ["O", "36f", 0.0334, 0.1923, 0.3951]], "relaxed_in": "r²SCAN", "starting_structure": "a measured one from the Crystallography Open Database"}, "ground_state": {"method": "r²SCAN", "program": "dft", "energy_above_hull_meV_per_atom": 5, "magnetic_order": "none"}, "notes_on_the_results": {"notes": ["The conductivity would be 15% higher without four-phonon scattering, and unchanged in the relaxation-time approximation.", "Our own correction for the longest sound waves, which phono3py's mesh samples poorly, gives 8% of the conductivity.", "Tunnelling isn't calculated again for the mean values without four-phonon scattering, with one isotope of each element and in grains, but is held at 0.69 W/(m K).", "By the fitted force constants, the lowest optical mode at Γ is 113 cm⁻¹, moving the atoms mostly perpendicular to c, with 70% of its kinetic energy on Ca (42% on Ca1 and 28% on Ca2) and 30% on O; and the lowest mode of the waves that double the cell, at q = (1/2, 0, 1/2), is 68 cm⁻¹, moving the atoms mostly perpendicular to c, with 37% of its kinetic energy on Pt, 37% on Ca (23% on Ca2 and 13% on Ca1) and 26% on O.", "At 600 K its phonons are strongly damped. Heat then also shifts their frequencies, which is left out, and can change the value by a third or more.", "A separate calculation of its harmonic spectrum, by frozen waves, found no imaginary mode at its own wavevectors."]}, "run_times": {"this_property": ["Drawing of randomly displaced supercells: 3 s on 4 vCPUs (AMD EPYC).", "r²SCAN single point, 62 runs: from 11 s (88 atoms, 4 k-points) to 34 s (110 atoms, 2×2×2 k-mesh) on 16 vCPUs (AMD EPYC), summing to 19 min.", "r²SCAN single point, 6 runs (66 atoms, 4 k-points): 20 to 28 s each on 4 vCPUs (AMD EPYC), summing to 2.4 min.", "r²SCAN DFPT permittivity and Born charges with their ground state (22 atoms, 54 k-points, further k-points of its own for the field's response): 15 s on 16 vCPUs (AMD EPYC).", "phono3py and FourPhonon, phonon Boltzmann transport with three-phonon scattering and randomly sampled four-phonon processes, after a fit of force constants to given forces (22 atoms, 375 three-phonon q-points): 9.8 min on 16 vCPUs (Intel Xeon).", "Together these used 7.9 vCPU-hours."]}}